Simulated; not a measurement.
{"formula": "Zr3NbC4", "space_group": "R-3m", "property": "Bader charges", "method": {"name": "r²SCAN, with Bader's analysis of the density", "program": "our DFT code", "known_error": "In our tests on over 100 crystals, our DFT code's and VASP's mean charges of an element differed by 0.01 e in the median, and by about 0.3 e at most, in perchlorates, where our DFT code's match a calculation with all the electrons."}, "notes": ["Sites are numbered by element in the order of the structure's list, and are given only where an element's atoms differ by 0.05 e or more.", "A Bader charge is not an oxidation state: in a salt it's usually smaller, and in an alloy it also counts how the atoms share the space.", "Our own script averages the atoms' charges, and gives any maximum of the density on a bond between two like atoms of a non-metal or metalloid to those atoms.", "Electrons between the atoms, as in an electride, count as an atom's unless the density has a maximum there."], "structure": {"cell": {"a": 3.286, "c": 32.248}, "sites": [["Zr", "3a", 0, 0, 0], ["Zr", "6c", 0, 0, 0.2487], ["Nb", "3b", 0, 0, 0.5], ["C", "6c", 0, 0, 0.1277], ["C", "6c", 0, 0, 0.3759]], "relaxed_in": "r²SCAN", "starting_structure": "a calculated one from the Materials Project"}, "values": {"mean_charges_e": {"Zr": 1.99, "Nb": 1.87, "C": -1.96}, "charges_of_unlike_sites_e": {"C1": -1.9, "C2": -2.02}, "mean_basin_volumes_Å3": {"Zr": 11.3, "Nb": 11.4, "C": 13.8}}, "ground_state": {"method": "r²SCAN", "program": "our DFT code", "energy_above_hull_meV_per_atom": 7, "magnetic_order": "none"}, "run_times": {"this_property": ["Our DFT code, r²SCAN single point with Bader charges (8 atoms, 1,024 k-points): 12 s on 4 vCPUs (AMD EPYC)."]}}